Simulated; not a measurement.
{"formula": "TeO2", "space_group": "Pmc2_1", "property": "piezoelectric response", "method": {"name": "r²SCAN+rVV10, from the Berry phases and stresses of strained cells, the Born charges and the vibrations at Γ, at 0 K, with the response to a field in r²SCAN", "program": "dft", "known_error": "In our tests of r²SCAN on three crystals like wurtzite, d₃₃ was 2 to 20% from the measured one, and a soft crystal's coefficients, or those whose electrons' and atoms' parts largely cancel, can be much further off."}, "notes": ["The values leave out spin–orbit coupling.", "The remaining notes are on the crystal's structure and ground state.", "The gap in r²SCAN+rVV10 is typically 20 to 30% too narrow, by our tests."], "values": {"largest_longitudinal_e_C_per_m2": null, "largest_longitudinal_d_pC_per_N": null, "largest_shear_d_pC_per_N": null, "size_of_hydrostatic_d_pC_per_N": null, "largest_longitudinal_g_mV_m_per_N": null, "largest_thickness_coupling_k2_percent": null, "largest_shear_thickness_coupling_k2_percent": null, "largest_clamped_film_e31f_C_per_m2": null, "largest_harvesting_figure_GPa": null, "e_C_per_m2": null, "d_pC_per_N": null}, "structure": {"cell": {"a": 5.342, "b": 4.349, "c": 7.773}, "sites": [["Te", "2a", 0, 0.1172, 0], ["Te", "2b", 0.5, 0.2818, 0.3622], ["O", "2a", 0, 0.2174, 0.2323], ["O", "2b", 0.5, 0.3068, 0.921], ["O", "4c", 0.2494, 0.2017, 0.5375]], "relaxed_in": "r²SCAN+rVV10", "starting_structure": "a calculated one from the Alexandria database"}, "ground_state": {"method": "r²SCAN+rVV10", "program": "dft", "energy_above_hull_meV_per_atom": 41, "magnetic_order": "none"}, "notes_on_the_results": {"notes": ["No reliable coefficients were found. A vibration at Γ is imaginary, at 45i cm⁻¹, so in r²SCAN+rVV10 the crystal would distort, unless zero-point motion or heat holds it. The response to a strain is given only at a minimum. That vibration's kinetic energy is 71% Te and 29% O. Moving the atoms along the vibration at 45i cm⁻¹ would lower the space group to P2_1.", "The remaining notes are on the crystal's structure and ground state.", "The crystal lies 41 meV per atom above another structure of this formula, a measured one (COD 1530871) in space group P4_32_12, whose strongest bonds, judged by their lengths, form a three-dimensional network."]}, "run_times": {"this_property": ["r²SCAN+rVV10 finite-difference Γ-point phonons with their ground state (12 atoms, 48 k-points): 53 s on 16 vCPUs (AMD EPYC).", "r²SCAN DFPT permittivity and Born charges with their ground state (12 atoms, 48 k-points, further k-points of its own for the field's response): 22 s on 16 vCPUs (AMD EPYC).", "Together these used 20 vCPU-minutes."]}}